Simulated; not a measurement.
{"formula": "Mn3Sn", "space_group": "Pmmn", "property": "relaxed structure and formation energy", "method": {"name": "r²SCAN", "program": "dft", "known_error": "On magnetic metals in our tests, it missed measured formation enthalpies by 0.08 eV per atom and volumes by 2% on average. Its competing phases and elements may have used any of our builds. Put on one zero, their energies agreed within 0.13 meV per atom in nine of ten, but about one magnetic run in fifty ended in another state."}, "notes": ["A learned potential took the relaxation's first steps, and DFT finished it. No distortion of lower symmetry was looked for, except any that an order of spins or orbitals brings, so the crystal may be unstable against one.", "The values with spin–orbit coupling rest on a further run, with no atom moved and the spins started along c. All the others leave it out.", "The hull is built from a list of measured and predicted phases of these elements, in the same method. Most of those were relaxed by a learned potential and then loosely by DFT, which in a few left the potential's cell as it was.", "In our tests the cohesive energies of 22 transition metals missed by 0.4 eV per atom on average, and a compound carries its elements' errors in proportion.", "The states at the Fermi level are averaged over about 0.1 eV.", "A label such as Mn1 counts that element's sites, in the structure's order.", "r²SCAN puts grey tin, the reference for Sn, about 0.1 eV per atom too far below white tin, the metal (against the real difference in Mehl et al., arXiv:2010.07168). So a metal's formation energy can be about 0.1 eV too high for each Sn atom, as our fit to measured intermetallics also finds, with a wide scatter. That changes its energy above the hull only where elemental Sn is a competing phase.", "r²SCAN can give a metal moments that are too large, or that the real one lacks, and can choose the wrong order.", "r²SCAN's large moments on Mn made several metals' volumes over 5% too large in our tests."], "caution": "Some of these results are doubtful; see the notes after them.", "structure": {"origin_choice": 2, "cell": {"a": 4.68, "b": 5.731, "c": 4.84}, "sites": [["Mn", "2a", 0.25, 0.25, 0.1975], ["Mn", "4e", 0.25, 0.0012, 0.6795], ["Sn", "2b", 0.25, 0.75, 0.1831]], "relaxed_in": "r²SCAN", "before_relaxation": {"source": "a guess, made by putting other elements into another crystal's structure, and relaxing or resizing it with learned potentials", "space_group": "Pmmn", "origin_choice": 2, "cell": {"a": 4.632, "b": 5.753, "c": 4.939}, "sites": [["Mn", "2a", 0.25, 0.25, 0.1584], ["Mn", "4e", 0.25, 0.0018, 0.659], ["Sn", "2b", 0.25, 0.75, 0.1734]]}}, "values": {"formation_energy_eV_per_atom": -0.044, "energy_above_hull_meV_per_atom": 12, "cohesive_energy_eV_per_atom": 3.28, "band_gap_eV": 0.0, "states_at_fermi_level_per_eV_per_atom": 0.7, "unenhanced_sommerfeld_coefficient_mJ_per_K2_per_mol_of_atoms": 1.66, "density_g_per_cm3": 7.25, "volume_Å3_per_atom": 16.23, "magnetic_order": "ferrimagnetic", "kind_of_order_is_decided_in_this_method": false, "net_moment_μB_per_formula_unit": 3.12, "formation_energy_with_spin_orbit_eV_per_atom": -0.043, "band_gap_with_spin_orbit_eV": 0.0, "states_at_fermi_level_with_spin_orbit_per_eV_per_atom": 0.71, "dimensions_of_bonding": 3, "is_polar": false, "nearest_neighbours_Å": {"Mn–Mn": 2.73, "Mn–Sn": 2.8}, "neighbours": {"Mn1": "8 Mn (2 at 2.73, 4 at 2.81 and 2 at 2.88 Å) and 4 Sn (2 at 2.87 and 2 at 2.98 Å) [anticuboctahedron]", "Mn2": "8 Mn at 2.73 to 2.91 Å and 4 Sn (1 at 2.80, 2 at 2.82 and 1 at 2.83 Å) [anticuboctahedron]", "Sn": "12 Mn at 2.80 to 2.98 Å [anticuboctahedron]"}, "lowest_mixture_of_other_formulas": [{"formula": "Mn3Sn2", "space_group": "Pnma", "share_of_atoms": 0.625, "formation_energy_eV_per_atom": -0.062, "structure_is_from": "the Materials Project"}, {"formula": "Mn", "share_of_atoms": 0.375}], "energy_above_that_mixture_meV_per_atom": -5}, "measured": ["Measured on Mn3Sn (P63/mmc): Sommerfeld coefficient 8.12 mJ/(K²·mol of atoms) (single crystal, fit over 2-15 K, low-temperature specific heat).", "Measured on Mn3Sn (P63/mmc): band gap 0 eV (a metal, no gap).", "Measured on Mn3Sn (P63/mmc): volume 15.77 Å³/atom (diffraction)."], "notes_on_the_results": {"notes": ["The formation energy is relative to antiferromagnetic δ-Mn (lower in r²SCAN than its usual form) and grey Sn.", "The crystal lies 12 meV per atom above another structure of this formula, one built by analogy with a form of Ni₃Sn, in space group Pm-3m. That structure has a formation energy of −0.056 eV per atom and 16.9 Å³ per atom, and is listed with 4 atoms in its primitive cell. On its own mesh of k-points, that structure's gap is zero in r²SCAN.", "Another structure of this formula, a measured one (COD 1522909) in space group P6_3/mmc, lies 5 meV per atom above the crystal, which counts as a tie, and its volume is about 2% larger.", "The magnetic order is undecided, since the lowest states are too close to rank with confidence."]}, "run_times": {"relaxation_and_ground_state": ["The learned potential PET-OMat, first guess at the structure, which DFT may not use (8 atoms): 9 s on 4 vCPUs (AMD EPYC).", "r²SCAN single point, 13 runs (8 atoms, spin-polarised): from 12 s (72 k-points) to 28 s (336 k-points, light settings) on 4 vCPUs, summing to 4.5 min.", "r²SCAN single point, 24 runs (spin-polarised): from 6 s (16 atoms, 168 k-points, light settings) to 51 s (16 atoms, 384 k-points) on 16 vCPUs (AMD EPYC), summing to 6.0 min.", "r²SCAN relaxation, 9 runs (spin-polarised): from 14 s (8 atoms, 300 k-points, 6 steps) to 37 s (16 atoms, 168 k-points, 10 steps) on 16 vCPUs (AMD EPYC), summing to 3.9 min.", "r²SCAN single point with band energies (8 atoms, 768 k-points, bands at 300 k-points, spin-polarised): 16 s on 16 vCPUs (AMD EPYC).", "r²SCAN single point with density of states (8 atoms, 180 k-points, 1,440-point k-mesh for the density of states, spin-polarised): 12 s on 16 vCPUs (AMD EPYC).", "r²SCAN+SOC single point with density of states (8 atoms, 180 k-points, 1,440-point k-mesh for the density of states): 36 s on 16 vCPUs (AMD EPYC).", "Together these used 3.2 vCPU-hours."]}}